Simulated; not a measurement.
{"formula": "Ca5V3O12(O2)", "space_group": "P6_3/m", "property": "pair of antisites", "of": {"defect": "Ca and V on each other's sites", "charge": 0}, "method": {"name": "r²SCAN supercell, relaxed in a fixed cell", "program": "dft", "known_error": "It wasn't checked against measurement; in our tests larger cells changed it by up to 0.52 eV, and may change it by more where the two atoms aren't neighbours or leave their sites."}, "notes": ["An element's sites are numbered in the order in which the structure lists them.", "The remaining notes are on the crystal's structure and ground state.", "r²SCAN can give a metal moments that are too large, or that the real one lacks, and can choose the wrong order."], "caution": "Some of these results are doubtful; see the notes after them.", "values": {"energy_to_exchange_two_nearby_atoms_eV": null}, "structure": {"cell": {"a": 9.866, "c": 6.912}, "sites": [["Ca", "4f", "1/3", "2/3", 0.0026], ["Ca", "6h", 0.2527, 0.0149, 0.25], ["V", "6h", 0.4058, 0.3754, 0.25], ["O", "4e", 0, 0, 0.095], ["O", "6h", 0.1651, 0.6635, 0.25], ["O", "6h", 0.5287, 0.1366, 0.25], ["O", "12i", 0.0883, 0.3421, 0.5548]], "relaxed_in": "r²SCAN", "starting_structure": "a guess, made by putting other elements into another crystal's structure, and relaxing or resizing it with learned potentials"}, "ground_state": {"method": "r²SCAN", "program": "dft", "energy_above_hull_meV_per_atom": 0, "magnetic_order": "ferromagnetic", "kind_of_order_is_decided_in_this_method": false}, "notes_on_the_results": {"notes": ["Another defect let the crystal relax to a form that is 4 meV per atom lower, so the crystal may be unstable, though in a metal so small a gain may come from the sampling of k-points.", "Its energy isn't settled. Of the 35 atoms over 5.1 Å away, it moves 3 by more than the 0.5 Å that is allowed. The largest such move is O's 1.00 Å, so the supercell may be too small for it, or the crystal unstable. In a supercell of 88 atoms that repeats every 9.9 Å, the calculation gave 5.33 eV for the exchange of Ca1–V (3.30 Å). The swap is set against the supercell relaxed without it, which lies 0.05 eV under the undistorted crystal. A lone swap's energy in this crystal may be very different, so nothing here counts as a value. A learned potential (PET-OMat) finds the crystal itself ready to distort, as DFT does, so DFT started from the undistorted crystal. Other minima weren't looked for, and one may be lower.", "The remaining notes are on the crystal's structure and ground state.", "The magnetic order is undecided, since the lowest states are too close to rank with confidence.", "The crystal's O₂ or O₃ groups have unpaired electrons, which r²SCAN spreads into a band. The superoxides of K, Rb and Cs are really insulators (Kováčik et al., 2012, arXiv:1206.1423), and this crystal may well be one too."]}, "run_times": {"this_property": ["The learned potential PET-OMat, relaxations of a supercell with an antisite pair (88 atoms, 3 defect positions): 2.9 min on 16 vCPUs (AMD EPYC).", "r²SCAN relaxation in a fixed cell, 4 runs (88 atoms, 18 k-points, spin-polarised): from 5.2 min (10 steps) to 19 min (38 steps) on 16 vCPUs (AMD EPYC), summing to 41 min.", "r²SCAN single point, 8 runs (spin-polarised): from 18 s (44 atoms, 36 k-points) to 2.7 min (88 atoms, 18 k-points) on 16 vCPUs (AMD EPYC), summing to 15 min.", "r²SCAN single point, 2 runs (88 atoms, 180 k-points, spin-polarised): 9.3 to 10 min each on 32 vCPUs (AMD EPYC).", "Together these used 26 vCPU-hours.", "Its runs, timed or not, include those on the perfect crystal."]}}